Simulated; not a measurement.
{"formula": "TlNbOBr4", "space_group": "C2", "property": "pair of antisites", "of": {"defect": "Nb and Tl on each other's sites", "charge": 0}, "method": {"name": "r²SCAN+rVV10 supercell, relaxed in a fixed cell", "program": "dft", "known_error": "It wasn't checked against measurement; in our tests larger cells changed it by up to 0.52 eV, and may change it by more where the two atoms aren't neighbours or leave their sites."}, "notes": ["Only the neutral defect was calculated, though in a crystal with a gap a charged one may cost less.", "The values leave out spin–orbit coupling.", "The remaining notes are on the crystal's structure and ground state.", "The gap of a halide in r²SCAN+rVV10 is typically 25 to 35% too narrow, by our tests."], "caution": "Some of these results are doubtful; see the notes after them.", "structure": {"cell": {"a": 13.062, "b": 3.97, "c": 7.656, "beta": 107.62}, "sites": [["Tl", "2a", 0, 0, 0], ["Nb", "2b", 0, 0.5547, 0.5], ["O", "2b", 0, 0.9997, 0.5], ["Br", "4c", 0.1421, 0.4896, 0.3358], ["Br", "4c", 0.1467, 0.4902, 0.8084]], "relaxed_in": "r²SCAN+rVV10", "starting_structure": "a calculated one from the Materials Project"}, "values": {"energy_to_exchange_two_nearby_atoms_eV": null}, "ground_state": {"method": "r²SCAN+rVV10", "program": "dft", "energy_above_hull_meV_per_atom": 0, "magnetic_order": "none"}, "notes_on_the_results": {"notes": ["Its energy isn't settled. Of the 28 atoms over 5.5 Å away, it moves 2 by more than the 0.5 Å that is allowed. The largest such move is Br's 0.83 Å, so the supercell may be too small for it, or the crystal unstable. In a supercell of 63 atoms that repeats every 11.9 Å, the calculation gave 3.75 eV for the exchange of Nb–Tl (4.42 Å). A lone swap's energy in this crystal may be very different, so nothing here counts as a value. A learned potential (PET-OMat) gave DFT its first guess."]}, "run_times": {"this_property": ["The learned potential PET-OMat, relaxations of a supercell with an antisite pair (63 atoms, 2 defect positions): 2.0 min on 16 vCPUs (AMD EPYC).", "r²SCAN+rVV10 relaxation in a fixed cell, 3 runs (63 atoms, 6 k-points): from 55 s (11 steps) to 77 s (12 steps) on 16 vCPUs (AMD EPYC), summing to 3.1 min.", "r²SCAN+rVV10 single point, 7 runs (63 atoms): from 29 s (6 k-points, spin-polarised) to 42 s (15 k-points) on 16 vCPUs (AMD EPYC), summing to 4.2 min.", "r²SCAN+rVV10 single point, 2 runs (7 atoms): 10 s (54 k-points) and 13 s (135 k-points) on 4 vCPUs (AMD EPYC).", "Together these used 2.5 vCPU-hours.", "Its runs, timed or not, include those on the perfect crystal."]}}